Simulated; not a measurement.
{"formula": "CdHfGeO5", "space_group": "C2/c", "property": "orbital make-up of the electronic states", "method": {"name": "r²SCAN, with Löwdin's projections of the states", "program": "our DFT code", "known_error": "In our tests on 61 crystals, our DFT code and VASP agreed within 0.05 eV on a centre and 1 point on a share nine times in ten, but another choice of orbitals often changes a share by 10 to 60% of itself, and typically moves a centre by 0.1 eV, or by 0.3 for an early metal's d and 0.7 for a metal's p."}, "notes": ["Our DFT code projects the states on free atoms' orbitals, made orthogonal by Löwdin's method, and our own script averages over energy, so counts and shares are approximate.", "A shell's centre is the mean energy of the middle 80% of its filled states, over all its element's atoms, and its marks are the means around their 10% and 90% points. Its count includes its share of the bonds, so a formally empty shell has one too.", "What a shell has below the lowest energy that is counted, as in the 2s bands of N, O and F, is left out, so its count can be short.", "In our tests against measurement (in arXiv:1505.05245 and arXiv:2007.11150), r²SCAN put the d states of Zn and Cd 1.6 to 3.2 eV too high.", "Energies are from the valence-band top, and states are counted down to −12 eV, or −17 for Cd 4d and Ge 4s. A shell may have gaps between its marks, so its centre is a mean and needn't be a level. Weight in a distant band can pull a mark far out, and the centre too.", "The shares of the highest filled and the lowest empty state are means over any states that are degenerate with them. Those within 0.3 eV can differ, since a flatter band nearby can outweigh that state.", "These states are calculated without spin–orbit coupling, which would split Hf 5d.", "The remaining notes are on the crystal's structure and ground state.", "The gap in r²SCAN is typically 20 to 30% too narrow, by our tests."], "caution": "Some of these results are doubtful; see the notes after them.", "values": {"filled_shells": {"Cd 4d": {"electrons_per_atom": 10.0, "centre_eV": -6.28, "lower_mark_eV": -6.5, "upper_mark_eV": -5.2}, "Hf 5d": {"electrons_per_atom": 1.7, "centre_eV": -2.94, "lower_mark_eV": -5.2, "upper_mark_eV": -1.0}, "Ge 4s": {"electrons_per_atom": 0.5, "centre_eV": -6.72, "lower_mark_eV": -7.2, "upper_mark_eV": -5.5}, "Ge 4p": {"electrons_per_atom": 1.0, "centre_eV": -3.79, "lower_mark_eV": -5.0, "upper_mark_eV": -1.9}, "O 2p": {"electrons_per_atom": 5.0, "centre_eV": -2.02, "lower_mark_eV": -4.9, "upper_mark_eV": -0.3}}, "shares_within_0.3_eV_of_the_valence_band_top_percent": {"O 2p": 93, "Cd 4d": 2, "Hf 5d": 2, "the rest": 2}, "shares_within_0.3_eV_of_the_conduction_band_bottom_percent": {"O 2p": 9, "Ge 4s": 5, "Hf 5d": 5, "Cd 4d": 1, "the rest": 81}, "shares_of_the_highest_filled_state_percent": {"O 2p": 94, "Cd 4d": 2, "Hf 5d": 2, "the rest": 2}, "shares_of_the_lowest_empty_state_percent": {"O 2p": 6, "Ge 4s": 5, "Hf 5d": 4, "Cd 4d": 1, "the rest": 84}}, "structure": {"cell": {"a": 6.844, "b": 8.957, "c": 7.52, "beta": 113.85}, "sites": [["Cd", "4e", 0, 0.3303, 0.25], ["Hf", "4a", 0, 0, 0], ["Ge", "4e", 0, 0.6763, 0.25], ["O", "4e", 0, 0.0878, 0.25], ["O", "8f", 0.1122, 0.2099, 0.6267], ["O", "8f", 0.1775, 0.4487, 0.9161]], "relaxed_in": "r²SCAN", "starting_structure": "a calculated one from the Alexandria database"}, "ground_state": {"method": "r²SCAN", "program": "our DFT code", "energy_above_hull_meV_per_atom": 42, "magnetic_order": "none"}, "notes_on_the_results": {"notes": ["The rest of the states lies in shells that aren't named, such as most elements' outer s, or in no orbital, as between the atoms. At the conduction-band bottom it is so large that the named shells are a poor description. Most metals' empty p shells aren't projected on, so their neighbours' counts and shares take in part of that weight.", "The remaining notes are on the crystal's structure and ground state.", "The crystal's relaxation moved far from the starting structure."]}, "run_times": {"this_property": ["Our DFT code, r²SCAN single point with density of states (16 atoms, 100 k-points, 968-point k-mesh for the density of states): 34 s on 16 vCPUs (Intel Xeon)."]}}